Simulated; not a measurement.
{"formula": "Ba8Pd2Pt3", "space_group": "C2/m", "property": "Bader charges", "method": {"name": "r²SCAN, with Bader's analysis of the density", "program": "our DFT code", "known_error": "In our tests on over 100 crystals, our DFT code's and VASP's mean charges of an element differed by 0.01 e in the median, and by about 0.3 e at most, in perchlorates, where our DFT code's match a calculation with all the electrons."}, "notes": ["Sites are numbered by element in the order of the structure's list, and are given only where an element's atoms differ by 0.05 e or more.", "A Bader charge is not an oxidation state: in a salt it's usually smaller, and in an alloy it also counts how the atoms share the space.", "Our own script averages the atoms' charges, and gives any maximum of the density on a bond between two like atoms of a non-metal or metalloid to those atoms.", "Electrons between the atoms, as in an electride, count as an atom's unless the density has a maximum there.", "The values leave out spin–orbit coupling."], "values": {"mean_charges_e": {"Ba": 1.03, "Pd": -1.58, "Pt": -1.71}, "charges_of_unlike_sites_e": {"Ba1": 1.05, "Ba2": 0.96, "Ba3": 1.06, "Pt1": -1.59, "Pt2": -1.76}, "mean_basin_volumes_Å3": {"Ba": 37.8, "Pd": 46.6, "Pt": 44.2}}, "structure": {"cell": {"a": 14.927, "b": 9.152, "c": 7.736, "beta": 89.93}, "sites": [["Ba", "4i", 0.1146, 0, 0.3263], ["Ba", "4i", 0.3871, 0, 0.6661], ["Ba", "8j", 0.1267, 0.2397, 0.8341], ["Pd", "4i", 0.257, 0, 0.9955], ["Pt", "2a", 0, 0, 0], ["Pt", "4h", 0, 0.2519, 0.5]], "relaxed_in": "r²SCAN", "starting_structure": "a calculated one from the Alexandria database"}, "ground_state": {"method": "r²SCAN", "program": "our DFT code", "energy_above_hull_meV_per_atom": 42, "magnetic_order": "none"}, "run_times": {"this_property": ["Our DFT code, r²SCAN single point with Bader charges (13 atoms, 192 k-points): 28 s on 16 vCPUs (AMD EPYC)."]}}